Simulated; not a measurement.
{"formula": "Sc2C", "space_group": "P-3m1", "property": "plasma frequency and Fermi velocity", "method": {"name": "r²SCAN", "program": "The DFT code and BoltzTraP2 26.3.1", "known_error": "In our tests on 28 metals, its plasma frequencies missed the measured ones by 13% in the median and were mostly too high, most of all in the magnets Fe and FeSn, at 1.7 and 2.6 times the measured."}, "notes": ["BoltzTraP2 interpolated the bands from 553 irreducible k-points. The sums over the Fermi surface are at 300 K, without spin–orbit coupling. The plasma frequency is Drude's, unscreened. All electrons are taken to have one mean free path λ, which isn't calculated. Correlations that make electrons heavier are left out.", "These are the figures of the magnetic order that is given, and can change much with that order.", "The remaining notes are on the crystal's structure and ground state.", "A real form can lie above another if it is made at high pressure or temperature. DFT can also misrank two forms, as r²SCAN puts rutile above anatase, and hcp Co above bcc."], "caution": "The crystal's structure or ground state is in some doubt; see the notes after the results.", "structure": {"cell": {"a": 3.338, "c": 5.611}, "sites": [["Sc", "2d", "1/3", "2/3", 0.2185], ["C", "1a", 0, 0, 0]], "relaxed_in": "r²SCAN", "starting_structure": "a calculated one from the Materials Project"}, "values": {"plasma_frequency_eV": 1.69, "rms_fermi_velocity_1e5_m_per_s": 2.03, "resistivity_times_mean_free_path_1e-16_ohm_m2": 38.2, "lowest_plasma_frequency_eV": 1.37, "highest_plasma_frequency_eV": 1.82, "resistivity_times_mean_free_path_along_best_axis_1e-16_ohm_m2": 33.1, "resistivity_times_mean_free_path_along_worst_axis_1e-16_ohm_m2": 55.4}, "ground_state": {"method": "r²SCAN", "program": "dft", "energy_above_hull_meV_per_atom": 25, "magnetic_order": "antiferromagnetic"}, "notes_on_the_results": {"notes": ["The plasma frequency is 1.82 eV in the ab plane and 1.37 along c, with a root mean square of 1.69.", "The resistivity times λ is 33.1 × 10⁻¹⁶ Ω m² in the ab plane and 55.4 along c, with a harmonic mean of 38.2.", "The remaining notes are on the crystal's structure and ground state.", "The crystal lies 25 meV per atom above another structure of this formula, one built by analogy with a form of Lu₂C, in space group R-3m.", "Only some starts reach its moments, and DFT often gives such a metal moments that the real one lacks, so this one's may not be real."]}, "run_times": {"this_property": ["r²SCAN single point with band energies, 5 runs (6 atoms, 972 k-points, spin-polarised): from 11 s (bands at 99 k-points) to 21 s (bands at 320 k-points) on 16 vCPUs (AMD EPYC), summing to 77 s.", "BoltzTraP2, band interpolation and Boltzmann transport, 3 runs (6 atoms, 8 bands): from 4 s (99 irreducible k-points) to 6 s (553 irreducible k-points) on 4 vCPUs (AMD EPYC), summing to 15 s.", "Together these used 22 vCPU-minutes."]}}